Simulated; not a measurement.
{"formula": "KTi2H2F11", "space_group": "P-1", "property": "refractive index and optical absorption", "method": {"name": "r²SCAN by independent particles, moved to HSE06's gap, without excitons, local fields, phonons or spin–orbit coupling", "program": "dft", "known_error": "In our tests on 54 crystals with direct gaps over 1.2 eV, it missed the refractive index measured below the gap by 3% on average, while Abbe numbers were about a quarter too high, and absorption near the edge was often only half the measured."}, "notes": ["The onsets share the error of HSE06's gap. We have no test on such crystals, and in our tests on other compounds of early transition metals HSE06 was usually wider than the measured gap, mostly an edge of absorption, by 0.4 to 1.0 eV.", "Coordinates of k are in the reciprocal axes of the conventional cell.", "The remaining notes are on the crystal's structure and ground state.", "The gap of a halide in r²SCAN is typically 25 to 35% too narrow, by our tests."], "values": {"refractive_index_at_long_wavelengths": 1.49, "electronic_permittivity": 2.21, "refractive_index_at_589_nm": 1.5, "refractive_index_at_589_nm_by_polarisation": {"at 36° from a": 1.49, "at 32° from b": 1.5, "at 47° from c": 1.51}, "birefringence_at_long_wavelengths": 0.014, "birefringence_at_589_nm": 0.015, "abbe_number": 50, "onset_of_direct_absorption_at_1_per_μm_eV": 6.95, "onset_above_band_gap_eV": 0.12, "onset_of_direct_absorption_at_10_per_μm_eV": 7.3, "direct_absorption_at_589_nm_per_μm": 0, "efficiency_of_an_ideal_solar_cell_0.5_μm_thick_by_direct_absorption_percent": 0.0}, "structure": {"cell": {"a": 10.143, "b": 10.292, "c": 10.597, "alpha": 79.69, "beta": 65.08, "gamma": 61.03}, "sites": [["K", "2i", 0.1777, 0.086, 0.453], ["K", "2i", 0.2615, 0.1598, 0.793], ["Ti", "2i", 0.1945, 0.5932, 0.8903], ["Ti", "2i", 0.1979, 0.8519, 0.1215], ["Ti", "2i", 0.3485, 0.2508, 0.1156], ["Ti", "2i", 0.3581, 0.5034, 0.3431], ["H", "2i", 0.138, 0.3984, 0.5597], ["H", "2i", 0.126, 0.8171, 0.6441], ["H", "2i", 0.4302, 0.8507, 0.6018], ["H", "2i", 0.4416, 0.7366, 0.3833], ["F", "2i", -0.0095, 0.8955, 0.2321], ["F", "2i", 0.017, 0.3461, 0.0076], ["F", "2i", 0.1018, 0.8627, 0.5649], ["F", "2i", 0.1415, 0.306, 0.5963], ["F", "2i", 0.1489, 0.2844, 0.2394], ["F", "2i", 0.1584, 0.5351, 0.4763], ["F", "2i", 0.1638, 0.9837, 0.991], ["F", "2i", 0.1705, 0.7471, 0.7723], ["F", "2i", 0.1999, 0.7065, 0.0192], ["F", "2i", 0.2223, 0.9563, 0.2193], ["F", "2i", 0.2266, 0.4657, 0.7745], ["F", "2i", 0.2556, 0.4298, 0.0142], ["F", "2i", 0.2623, 0.6793, 0.2487], ["F", "2i", 0.3345, 0.4027, 0.2228], ["F", "2i", 0.3663, 0.1397, 0.9939], ["F", "2i", 0.3622, 0.9548, 0.6086], ["F", "2i", 0.3965, 0.6056, 0.4343], ["F", "2i", 0.4344, 0.5312, 0.8083], ["F", "2i", 0.4371, 0.7554, 0.0093], ["F", "2i", 0.4486, 0.109, 0.2164], ["F", "2i", 0.4604, 0.3233, 0.4109], ["F", "2i", 0.4599, 0.821, 0.3512]], "relaxed_in": "r²SCAN", "starting_structure": "a calculated one from the Materials Project"}, "ground_state": {"method": "r²SCAN", "program": "dft", "energy_above_hull_meV_per_atom": 0, "magnetic_order": "none"}, "notes_on_the_results": {"notes": ["Every transition is moved up by 1.65 eV, which makes the least direct gap 6.83 eV, as in HSE06. That is also its band gap.", "The transition across r²SCAN's least direct gap, at the zone-boundary point k = (0.5, 0.5, 0), is forbidden or nearly so: its Kane energy 2|p|²/m is under 0.01 eV. The first transition at that point whose mean Kane energy is 1 eV or more lies 0.67 eV higher.", "Some polarisation reaches 1 per μm at 6.90 eV, and at 7.01 eV all of them do, a spread of 0.11 eV. The first polarisation lies nearly perpendicular to the bc plane and the last at 15° from c, 89° apart.", "Up to 14 eV, the mean ε₂, smoothed by 0.1 eV, has peaks of 4.6 at 7.8 eV, 1.7 at 9.8 eV, 3.3 at 10.8 eV and 1.3 at 12.4 eV."]}, "run_times": {"this_property": ["HSE06 single point with band energies (64 atoms, 8 k-points, bands at 4 k-points): 38 s on 32 vCPUs (AMD EPYC).", "r²SCAN single point with independent-particle optics (64 atoms, 3×3×3 k-mesh, 452 bands, k·p interpolation between the k-points): 87 s on 16 vCPUs (AMD EPYC).", "r²SCAN single point with independent-particle optics (64 atoms, 3×3×3 k-mesh, 1 k-point for the optics, 159 empty bands): 83 s on 16 vCPUs (AMD EPYC).", "Together these used 66 vCPU-minutes."]}}